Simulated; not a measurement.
{"what": "The passage of one Sr atom through monolayer 1H-TaS₂ with two S vacancies, one in each face and as close as they can be.", "series": ["Metals through monolayer 1H-TaS₂ with two S vacancies, one in each face and as close as they can be (the metal changes)", "Sr through openings in monolayer 1H-TaS₂ (the opening changes)", "Sr through sheets with two chalcogen vacancies, one in each face and as close as they can be (the sheet changes)"], "method": "Plane-wave PAW DFT in our DFT code, with a smooth cutoff about 330 eV, Gaussian smearing of 0.1 eV, a dipole correction and a search for lower electronic states at each minimum and top. Structures, and every value that names no other method, are from rev-vdW-DF2 on a shifted 2×2 k-mesh, at its own lattice constant. The values of r²SCAN+rVV10, RPBE are single points at those structures, and not their own minima or saddles. RPBE has no dispersion. In our tests r²SCAN+rVV10 made cells of this sheet magnetic with no guest, which is probably false and makes that method's values noisy. Each value under energies includes the change that rev-vdW-DF2 gave on a shifted 4×4 k-mesh. The periodic cell is neutral, with one guest, and the sheet free-standing, with no substrate, metal film or field. Energies are static, with no zero-point or thermal terms, and with collinear spin and no spin–orbit coupling.", "search": "The learned potential PET-MAD-S 1.6 proposed the structures: it dropped the atom on up to ten spots of each face (or of one, where they're alike) and put it at 16 random places in the sheet, all within 2.5 Å of the defect's middle, and relaxed 11 ways through, of which 3 had their minima relaxed in DFT. The minima and tops given here were then relaxed in rev-vdW-DF2, with every atom free and the cell fixed, the tops by a climbing elastic band. The atom was also dropped into the widest channel in rev-vdW-DF2 itself. The path is the lowest over all those hops, which may be joined through copies by symmetry. Hops that looked far lower than the highest weren't climbed. No path was tried on which the atom stays behind in place of one of the sheet's, so a lower route may exist.", "lab_check": "The barriers are unchecked, as we found no measured one for a metal's passage through a known opening. Against related measurements, mostly on supported sheets or bulk crystals, r²SCAN+rVV10 missed two of our marks. Taking a top under the free atom's energy plus 0.3 eV as passable, it gave 4 of 5 reported outcomes (3 of them inferred with DFT's help), but not the only one that was blocked, Au at bilayer silica. For K on graphene it gave a binding 46% (0.46 eV) stronger, and a height just over 7% lower, than those on graphite, against marks of 25% and 7%. It met our marks on 6 bond lengths in graphene's holes (1.2% off on average; 4 are EXAFS fits of N-doped carbon powders) and on adatoms' sites and magnetism (5 of 6 right, but not Co's site).", "known_errors": "The search can miss a lower path or minimum. A second one, with other random starts and twice the effort, moved 5 of 58 random cases' barriers by over 0.1 eV: one down by 0.4 eV (53%), and four up by 8 to 14%. Another learned potential led DFT to a barrier over 0.1 eV lower in 2 of 27 (by 4 to 5%), and to such a deeper minimum in 1 of 28 (by 7% of its binding). Cells about twice as large moved 10 barriers by 0.05 eV on average (1.5% of their mean, but 45% of the smallest), and their binding energies by up to 7%, though the cases that depend most on the k-mesh weren't among them. In 4 cases VASP, on the same structures, differed by up to 0.02 eV in the barrier (at most 8%) and up to 0.13 eV in the binding energy (29% of that one).", "definitions": "A minimum counts if the guest has pulled none of the sheet's atoms from its place and lies within 3.3 Å of the defect's axis, or else only where no other was found. A landing is the lowest such one that an atom dropped from that side relaxed into, which can lie within the sheet, or at which the proposed paths stopped at over 2.1 Å from the middle on that side, if the way from there has the same top. A barrier is the path's top over that landing, so it leaves out the energy to get away again afterwards. The binding energy is the free atom's and the empty sheet's, less that of the deepest minimum that counts, which needn't lie on the path. A height is over the sheet's middle plane, as that lies about the atom. The solid metal is fcc Sr.", "empty_sheet": {"cell": "Ta16S30", "unstrained_lattice_constant_A": 3.325, "faces_are_alike": true, "widest_straight_channel_radius_to_the_nuclei_A": 1.89, "cell_moment_muB": {"rev-vdW-DF2": 0.0, "r²SCAN+rVV10": 0.42, "RPBE": 0.0}, "work_function_of_the_upper_face_eV": 5.96, "about": "This is the lowest form that was found from starts near the plain cut. One whose atoms have hopped to other sites could be lower.", "largest_move_as_the_opening_relaxed_A": 0.08}, "free_atom_moment_muB": {"rev-vdW-DF2": 0.0, "r²SCAN+rVV10": 0.0, "RPBE": 0.0}, "energies": {"barrier_from_above_eV": {"rev-vdW-DF2": 3.8, "r²SCAN+rVV10": 3.98, "RPBE": 3.99}, "binding_energy_eV": {"rev-vdW-DF2": 4.45, "r²SCAN+rVV10": 5.02, "RPBE": 3.91}, "top_over_the_free_atom_eV": {"rev-vdW-DF2": -0.64, "r²SCAN+rVV10": -1.04, "RPBE": 0.08}, "deepest_minimum_over_the_solid_metal_eV": {"rev-vdW-DF2": -2.86}, "top_over_the_solid_metal_eV": {"rev-vdW-DF2": 0.94}, "deepest_minimum_over_an_adatom_on_the_perfect_sheet_eV": {"rev-vdW-DF2": 0.3, "r²SCAN+rVV10": -0.02, "RPBE": 0.2}, "top_over_an_adatom_on_the_perfect_sheet_eV": {"rev-vdW-DF2": 4.1, "r²SCAN+rVV10": 3.96, "RPBE": 4.19}}, "agreement": {"barrier_from_above": "The 3 functionals span 0.19 eV (5% of rev-vdW-DF2's value), and agree on the sign.", "binding_energy": "The 3 functionals span 1.11 eV (25% of rev-vdW-DF2's value), and agree on the sign.", "top_over_the_free_atom": "The 3 functionals span 1.12 eV (175% of rev-vdW-DF2's value), and differ in sign."}, "rates": {"about": "log₁₀ of the passages a second of an atom at the upper landing, by Arrhenius's law with an assumed, and not calculated, attempt frequency of 10¹³ per second. It leaves out getting away on the far side, and the atom's leaving by easier ways.", "at_100_C": {"rev-vdW-DF2": -38.3, "r²SCAN+rVV10": -40.8, "RPBE": -40.9, "spread_in_decades": 2.6}, "at_400_C": {"rev-vdW-DF2": -15.5, "r²SCAN+rVV10": -16.8, "RPBE": -16.9, "spread_in_decades": 1.4}}, "landing_from_above": {"height_A": 2.89, "nearest_neighbours_A": {"S": [2.95, 2.97], "Ta": [3.36, 3.4, 3.8]}, "guest_hirshfeld_moment_muB": 0.04, "guest_bader_charge_e": 1.47, "largest_move_of_a_sheet_atom_A": 0.17, "cell_moment_muB": {"rev-vdW-DF2": 0.96, "r²SCAN+rVV10": 0.32, "RPBE": 1.17}, "work_function_of_the_upper_face_eV": 4.67}, "top_of_the_path": {"height_A": 0.04, "nearest_neighbours_A": {"S": [2.78, 2.8, 2.93], "Ta": [3.13, 3.25, 3.26, 3.41, 3.73]}, "guest_hirshfeld_moment_muB": 0.0, "guest_bader_charge_e": 1.3, "sheet_bonds_opened": ["S–Ta from 2.43 to 4.18 Å", "S–Ta from 2.52 to 4.67 Å"], "sheet_bonds_made": ["S–Ta from 5.36 to 2.68 Å", "S–Ta from 4.17 to 2.41 Å"], "largest_move_of_a_sheet_atom_A": 2.64, "cell_moment_muB": {"rev-vdW-DF2": 0.0, "r²SCAN+rVV10": 0.13, "RPBE": 0.0}, "work_function_of_the_upper_face_eV": 5.62, "energy_of_bending_the_sheet_alone_eV": 3.35}, "lower_minimum_with_an_atom_of_the_sheet_out_of_its_place": {"under_the_deepest_that_counts_eV": 0.42, "height_A": -2.94, "from_the_axis_A": 0.59, "nearest_neighbours_A": {"S": [2.87, 3.06], "Ta": [3.31, 3.51, 3.75]}, "sheet_bonds_opened": ["S–Ta from 2.50 to 5.72 Å", "S–Ta from 2.48 to 4.38 Å"], "sheet_bonds_made": ["S–Ta from 4.07 to 2.47 Å", "S–Ta from 5.21 to 2.49 Å"]}, "path": {"about": "From above to below, in rev-vdW-DF2, without the finer mesh. Energies count from the landing from above, and the images' include the smearing's entropy.", "steps": [{"minimum_eV": 0.0, "height_A": 2.89, "nearest_neighbours_A": {"S": [2.95, 2.97], "Ta": [3.36, 3.4, 3.8]}}, {"hop": "climbed", "top_eV": 3.84, "images_height_A": [2.89, 2.88, 2.52, 2.6, 2.51, 1.1, 0.04, -1.92, -2.44], "images_eV": [0.0, 0.79, 0.29, 1.31, 1.88, 3.23, 3.86, 2.67, 2.39], "images_cell_moment_muB": [1.0, 0.0, 0.0, 0.0, 0.0, 0.0, 0.0, 0.0, 0.0], "its_dips_relaxed": [{"minimum_eV": -0.06, "height_A": 1.95, "nearest_neighbours_A": {"S": [2.87, 2.9, 2.96], "Ta": [3.61, 3.71, 3.73]}}]}, {"minimum_eV": 2.37, "height_A": -2.44, "nearest_neighbours_A": {"S": [3.06, 3.06, 3.12], "Ta": [3.49, 3.52, 3.65]}}, {"hop": "climbed", "top_eV": 2.41, "images_height_A": [-2.44, -2.47, -2.53, -2.61, -2.75, -2.85, -2.93, -2.89, -2.89], "images_eV": [2.39, 2.42, 2.08, 1.92, 1.78, 1.04, 0.2, 0.02, 0.0], "images_cell_moment_muB": [0.0, 0.0, 0.0, 0.0, 0.0, 0.0, 1.1, 1.2, 1.0]}, {"minimum_eV": 0.0, "height_A": -2.89, "nearest_neighbours_A": {"S": [2.95, 2.97], "Ta": [3.36, 3.4, 3.8]}}], "crosses_this_far_from_the_axis_A": 1.1, "higher_paths_tops_eV": [4.72, 5.2]}, "structures": {"about": "Cartesian positions in Å, from rev-vdW-DF2, of the guest and of 24 of the sheet's atoms about its way.", "cell": [[13.302, 0.0, 0.0], [-6.651, 11.52, 0.0], [0.0, 0.0, 17.0]], "empty": ["Ta -1.70 0.98 0.00", "S -1.63 2.81 1.59", "S -1.63 2.81 -1.59", "Ta 1.66 -4.81 0.00", "Ta 0.00 -1.87 0.00", "S 1.60 -2.83 1.56", "S 1.60 -2.83 -1.56", "Ta 1.62 0.94 0.00", "S 3.25 0.03 1.56", "S 3.25 0.03 -1.56", "Ta -0.02 3.83 0.00", "S 1.65 2.81 1.55", "S 1.65 2.81 -1.55", "Ta 3.28 -1.90 0.00", "Ta 4.99 0.97 0.00", "Ta -4.94 0.92 0.00", "S -3.25 0.01 1.59", "S -3.25 0.01 -1.59", "Ta -1.70 -4.82 0.00", "S -0.01 -5.74 1.56", "S -0.01 -5.74 -1.56", "Ta -3.33 -1.90 0.00", "S -1.61 -2.83 1.55", "S -1.61 -2.83 -1.55"], "landing_from_above": ["Sr -0.54 -0.36 2.83", "Ta -1.59 0.93 -0.13", "S -1.58 2.74 1.56", "S -1.65 2.85 -1.60", "Ta 1.66 -4.79 0.02", "Ta 0.01 -1.81 -0.15", "S 1.57 -2.74 1.53", "S 1.63 -2.87 -1.60", "Ta 1.55 0.90 -0.07", "S 3.19 0.01 1.55", "S 3.27 0.03 -1.57", "Ta -0.01 3.82 -0.01", "S 1.61 2.77 1.54", "S 1.66 2.83 -1.56", "Ta 3.29 -1.89 -0.03", "Ta 4.98 0.95 0.03", "Ta -4.95 0.92 0.02", "S -3.20 0.01 1.57", "S -3.29 0.01 -1.60", "Ta -1.68 -4.83 0.01", "S 0.00 -5.72 1.60", "S 0.01 -5.76 -1.53", "Ta -3.32 -1.89 -0.03", "S -1.60 -2.79 1.52", "S -1.65 -2.87 -1.58"], "top_of_the_path": ["Sr 0.17 -1.05 -0.23", "Ta -1.92 1.44 -0.02", "S -1.55 2.97 1.72", "S -1.56 3.09 -1.65", "Ta 1.81 -4.84 0.20", "Ta -0.99 -3.80 -1.51", "S 1.64 -2.81 1.58", "S 1.35 -3.13 -1.69", "Ta 2.04 1.43 0.16", "S 3.22 -0.04 1.71", "S 3.11 -0.08 -1.44", "Ta 0.07 3.99 0.07", "S 1.65 3.04 1.82", "S 1.76 3.07 -1.55", "Ta 3.42 -2.02 0.14", "Ta 4.98 0.98 0.12", "Ta -4.97 0.98 0.03", "S -3.09 -0.14 1.37", "S -3.31 0.33 -1.75", "Ta -1.51 -5.33 0.74", "S 0.32 -5.90 2.02", "S 0.10 -5.94 -1.24", "Ta -3.47 -1.79 -0.54", "S -1.65 -2.95 0.66", "S -2.16 -2.25 -2.71"]}, "run_times": ["relaxation with rev-vdW-DF2 in our DFT code (3 atoms): 9 s on 8 vCPUs (AMD EPYC).", "starting structures, relaxed by the learned potential PET-MAD-S 1.6 (46 atoms): 27 s on 4 vCPUs (AMD EPYC).", "rev-vdW-DF2 relaxations in our DFT code, with searches for lower electronic states, 26 runs (46 to 47 atoms): 79 to 236 s each on 16 vCPUs (AMD EPYC).", "a search for resting places and paths, by the learned potential PET-MAD-S 1.6 (47 atoms): 631 s on 8 vCPUs (Intel Xeon).", "rev-vdW-DF2 climbing elastic band in our DFT code, with a search for lower electronic states at its top, 5 runs (47 atoms): 347 to 1,092 s each on 16 vCPUs (AMD EPYC).", "single points in our DFT code, with searches for lower electronic states, by rev-vdW-DF2, r²SCAN+rVV10, RPBE, 4 runs (1 to 47 atoms): 33 to 1,118 s each on 16 vCPUs (AMD EPYC).", "single points in our DFT code, with searches for lower electronic states, by rev-vdW-DF2 (46 atoms): 55 s on 16 vCPUs (AMD EPYC).", "rev-vdW-DF2 relaxation of the solid metal in our DFT code (1 atoms): 16 s on 8 vCPUs (AMD EPYC)."]}